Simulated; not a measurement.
{"formula": "Rh8Zn5B4", "space_group": "Cmmm", "property": "relaxed structure and formation energy", "method": {"name": "r²SCAN", "program": "dft", "known_error": "On alloys and other crystals with few anions or none in our tests, it missed measured formation enthalpies by 0.05 eV per atom and volumes by 1.5% on average. Its competing phases and elements may have used one too. Put on one zero, their energies agreed within 0.13 meV per atom in nine of ten, but about one magnetic run in fifty ended in another state."}, "notes": ["A learned potential took the relaxation's first steps, and DFT finished it. No distortion of lower symmetry was looked for, except any that an order of spins or orbitals brings, so the crystal may be unstable against one.", "The hull is built from a list of measured and predicted phases of these elements, in the same method. Most of those were relaxed by a learned potential and then loosely by DFT, which in a few left the potential's cell as it was.", "In our tests the cohesive energies of 22 transition metals missed by 0.4 eV per atom on average, and a compound carries its elements' errors in proportion.", "The states at the Fermi level are averaged over about 0.1 eV.", "A label such as Rh1 counts that element's sites, in the structure's order.", "The formation energy is relative to fcc Rh, hcp Zn and α-rhombohedral B.", "Our list of phases has no other structure of this formula, so none was compared."], "values": {"formation_energy_eV_per_atom": -0.473, "energy_above_hull_meV_per_atom": 5, "cohesive_energy_eV_per_atom": 4.92, "band_gap_eV": 0.0, "states_at_fermi_level_per_eV_per_atom": 0.23, "unenhanced_sommerfeld_coefficient_mJ_per_K2_per_mol_of_atoms": 0.53, "density_g_per_cm3": 9.78, "volume_Å3_per_atom": 11.91, "magnetic_order": "none", "dimensions_of_bonding": 3, "is_polar": false, "nearest_neighbours_Å": {"Rh–B": 2.12, "Zn–Zn": 2.47, "Rh–Zn": 2.57}, "neighbours": {"Rh1 and Rh2": "4 B at 2.20 to 2.21 Å, 4 Zn at 2.70 to 2.79 Å and 6 Rh at 2.74 to 3.02 Å", "Rh3": "2 B at 2.12 Å (84° apart), 6 Zn (2 at 2.57, 2 at 2.60 and 2 at 2.69 Å) and 5 Rh at 2.74 to 2.92 Å", "Zn1": "8 Rh at 2.57 Å and 4 Zn (2 at 2.84 and 2 at 2.98 Å)", "Zn2": "4 Zn (1 at 2.47, 2 at 2.84 and 1 at 2.98 Å), 8 Rh (4 at 2.60 and 4 at 2.79 Å) and 2 B at 2.65 Å", "Zn3": "8 Rh (4 at 2.69 and 4 at 2.70 Å), 2 B at 2.72 Å and 2 Zn at 2.84 Å [2 more B at 2.98 Å]", "B": "6 Rh (2 at 2.12, 2 at 2.20 and 2 at 2.21 Å) and 2 Zn at 2.65 and 2.72 Å"}, "lowest_mixture_of_other_formulas": [{"formula": "Rh7Zn5B3", "space_group": "Pmma", "share_of_atoms": 0.882, "formation_energy_eV_per_atom": -0.483, "structure_is_from": "the Materials Project"}, {"formula": "RhB", "space_group": "P6_3/mmc", "share_of_atoms": 0.118, "formation_energy_eV_per_atom": -0.435, "structure_is_from": "the Materials Project"}], "energy_above_that_mixture_meV_per_atom": 5}, "structure": {"cell": {"a": 8.422, "b": 16.947, "c": 2.838}, "sites": [["Rh", "4e", 0.25, 0.25, 0], ["Rh", "4i", 0, 0.1219, 0], ["Rh", "8p", 0.1736, 0.4072, 0], ["Zn", "2c", 0.5, 0, 0.5], ["Zn", "4h", 0.1466, 0, 0.5], ["Zn", "4j", 0, 0.304, 0.5], ["B", "8q", 0.1879, 0.155, 0.5]], "relaxed_in": "r²SCAN", "before_relaxation": {"source": "a calculated one from the Materials Project", "space_group": "Cmmm", "cell": {"a": 8.519, "b": 17.157, "c": 2.868}, "sites": [["Rh", "4e", 0.25, 0.25, 0], ["Rh", "4i", 0, 0.1236, 0], ["Rh", "8p", 0.1739, 0.4067, 0], ["Zn", "2c", 0.5, 0, 0.5], ["Zn", "4h", 0.1464, 0, 0.5], ["Zn", "4j", 0, 0.3016, 0.5], ["B", "8q", 0.1888, 0.1551, 0.5]]}}, "notes_on_the_results": {"notes": ["The relaxed crystal is itself among the listed phases, one from the Materials Project, and the Materials Project or the COD lists a sample in its space group.", "No lower state came from starting with parallel spins.", "Its electrons could fill whole bands, but these overlap the next by at least 1.86 eV."]}, "run_times": {"relaxation_and_ground_state": ["r²SCAN single point, 2 runs (17 atoms): 16 s (40 k-points, spin-polarised) and 17 s (180 k-points, light settings) on 4 vCPUs (AMD EPYC).", "r²SCAN single point, 3 runs (17 atoms): from 12 s to 12 s (both of those: 180 k-points, spin-polarised, light settings) on 16 vCPUs (AMD EPYC), summing to 36 s.", "r²SCAN relaxation (17 atoms, 210 k-points, 6 steps): 15 s on 16 vCPUs (AMD EPYC).", "r²SCAN single point with band energies (17 atoms, 210 k-points, bands at 187 k-points): 16 s on 16 vCPUs (AMD EPYC).", "Together these used 20 vCPU-minutes."]}}